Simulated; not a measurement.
{"formula": "Al2V4O9", "space_group": "C2/c", "property": "surface energy and band edges", "of": {"face": "(1 0 0)", "terminations": ["Al2O3, with O at 1.26 Å beneath it as cut", "O, with V2O2 at 0.16 Å beneath it as cut"]}, "method": {"name": "r²SCAN+U (U = 1 eV on V) on a slab, with HSE06 for the band edges that are marked so", "program": "dft", "known_error": "Magnets with a gap are untested, and on ten faces of other crystals ionisation energies were on average 0.8 eV too low in r²SCAN and 0.4 eV off in HSE06, and up to 1.7 and 1.1 too low. No slab in those tests had a U."}, "notes": ["The slab was started in the crystal's magnetic order, and no other was tried at the face.", "The band edges are the crystal's own, and leave out the face's states in the gap, which either side may hold.", "The moments are sizes, for each element's outermost atoms, however deep those lie. Each is within a sphere whose radius is about 0.4 of its atom's shortest bond, so a change in that bond at the face changes the value by that alone.", "The cut breaks 11.9 Al–O (1.87 to 1.99 Å) and 11.9 V–O (1.97 to 2.09 Å) bonds per nm², for the two new faces together.", "The slab's two sides differ, so its energy and stress are their means, and any pair of numbers is in the order of the terminations.", "The slab is bare and stoichiometric. A learned potential (PET-OMat) chose its cut and starting positions, from which r²SCAN+U relaxed it, with its middle held. A reconstruction may have been missed.", "The remaining notes are on the crystal's structure and ground state.", "In our tests on oxides, the gap in r²SCAN with a U missed measured ones by 0.5 eV on average, and was about as often too wide as too narrow.", "r²SCAN+U can choose the wrong magnetic order, or give one to a crystal that really has none.", "With a U, an order of the d orbitals can distort a crystal far more than it really does."], "caution": "Some of these results are doubtful; see the notes after them.", "structure": {"cell": {"a": 8.612, "b": 4.951, "c": 13.522, "beta": 90.79}, "sites": [["Al", "8f", 0.001, 0.0047, 0.1504], ["V", "8f", 0.1643, 0.5, 0.0169], ["V", "8f", 0.165, 0.4909, 0.8139], ["O", "4e", 0, 0.2917, 0.25], ["O", "8f", 0.0098, 0.3272, 0.914], ["O", "8f", 0.1467, 0.1419, 0.7525], ["O", "8f", 0.1605, 0.1953, 0.4141], ["O", "8f", 0.1735, 0.1471, 0.0859]], "relaxed_in": "r²SCAN+U (U = 1 eV on V)", "starting_structure": "a calculated one from the Alexandria database", "slab": {"atoms": 180, "thickness_A": 25.8, "surface_cell": {"a": 4.95, "b": 13.52, "gamma": 90.0}}}, "values": {"mean_surface_energy_J_per_m2": 1.88, "ionisation_energy_eV": [5.82, 5.47], "electron_affinity_eV": [4.93, 4.58], "ionisation_energy_hse06_eV": [6.86, 6.61], "electron_affinity_hse06_eV": [4.53, 4.28], "filled_surface_states_above_valence_top_eV": 0.46, "mean_tensile_surface_stress_averaged_over_directions_N_per_m": -0.8, "outer_atoms_move_out_from_slab_middle_A": [{"O": {"least": -0.04, "greatest": 0.39}, "Al": -0.26}, {"O": 0.01}], "moment_within_spheres_of_topmost_atoms_μB": [{"V": 1.46}, {"V": 1.34}], "their_moment_within_spheres_in_the_crystal_μB": [{"V": 1.5}, {"V": 1.5}]}, "ground_state": {"method": "r²SCAN+U", "program": "dft", "energy_above_hull_meV_per_atom": 30, "magnetic_order": "antiferromagnetic", "kind_of_order_is_decided_in_this_method": false}, "notes_on_the_results": {"notes": ["Relaxing moves O atoms by up to 1.2 Å, so the values are of a face that has rearranged, and may no longer end as it was cut.", "In HSE06 the crystal and the slab may have their open shells in different states, so its band edges are less sure.", "In the slab's middle, the orbitals that have a U started from the crystal's own filling. Near its faces they went on from a thinner slab's, which had started from that too. The free atoms were slightly shaken. Some or all of the outer V ions ended in another filling than the crystal's. The outer ions' other fillings weren't searched, and one may lie lower.", "The remaining notes are on the crystal's structure and ground state.", "The crystal's relaxation began in space group P-3c1 with 30 atoms in the primitive cell, and didn't keep that symmetry.", "The magnetic order is undecided, since the states that were compared may fill their orbitals differently.", "In rougher runs, whose k-points may differ, another magnetic order lies only 2.2 meV per V above the one that is given, and has a gap in r²SCAN+U that is about 0.5 eV wider.", "Against the structure on which the magnetic orders were first compared, the lowest one's relaxation shifts atoms by up to 0.05 Å."]}, "run_times": {"this_property": ["The learned potential PET-OMat, first guess at the structure, which DFT may not use (60 atoms): 11 s on 4 vCPUs (AMD EPYC).", "The learned potential PET-OMat, screening and relaxations of candidate slabs, 6 runs: from 8 s (at most 96 atoms) to 13 min (at most 200 atoms, 11 faces) on 16 vCPUs (AMD EPYC), summing to 20 min.", "r²SCAN+U relaxation in a fixed cell, 8 runs (spin-polarised): from 3.8 min (60 atoms, 15 k-points, cell with vacuum, 7 steps) to 32 min (180 atoms, 6 k-points, cell with vacuum, 10 steps) on 16 vCPUs (AMD EPYC), summing to 1.9 h.", "r²SCAN+U single point, 11 runs (spin-polarised): from 34 s (60 atoms, 72 k-points) to 23 min (180 atoms, 18 k-points, cell with vacuum) on 16 vCPUs (AMD EPYC), summing to 59 min.", "r²SCAN+U single point with band energies, 4 runs (spin-polarised): from 17 s (60 atoms, 18 k-points, bands at 1 k-point) to 18 min (180 atoms, 18 k-points, bands at 22 k-points, cell with vacuum) on 16 vCPUs (AMD EPYC), summing to 28 min.", "HSE06 single point with band energies (60 atoms, 18 k-points, bands at 1 k-point, spin-polarised): 2.0 min on 32 vCPUs (AMD EPYC).", "HSE06 single point, with its SCF unconverged (60 atoms, 8 k-points, spin-polarised, cell with vacuum): 11 min on 16 vCPUs (AMD EPYC).", "HSE06 single point, with its SCF unconverged (120 atoms, 8 k-points, spin-polarised, cell with vacuum): 42 min on 32 vCPUs (Intel Xeon).", "HSE06 single point (60 atoms, 8 k-points, spin-polarised, cell with vacuum): 6.0 h on 16 vCPUs (AMD EPYC).", "HSE06 single point (120 atoms, 8 k-points, spin-polarised, cell with vacuum): 8.6 h on 32 vCPUs (Intel Xeon).", "Together these used 454 vCPU-hours.", "These runs were for 3 cuts of its faces together."]}}